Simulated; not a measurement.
{"formula": "TmFeO3", "space_group": "Pnma", "property": "magnetic ground state among collinear orders", "method": {"name": "r²SCAN+U (U = 2.5 eV on Fe)", "program": "our DFT code", "known_error": "On oxides and halides with a U in our tests, it told rightly whether a magnet has a net moment or is an antiferromagnet in 158 of 184, missed measured ordered moments by 0.3 μB on average, and gave an order to 10 of 11 that really have none. Its competing phases and elements may have used one too. Put on one zero, their energies agreed within 0.13 meV per atom in nine of ten, but about one magnetic run in fifty ended in another state."}, "notes": ["The moments are spins alone, and a site's is that within a sphere whose radius is about 0.4 of its atom's shortest bond.", "Tm is calculated as trivalent, with its 4f electrons held in the core, so their moment and levels are left out. Its PAW file is pslibrary's, regenerated with an added f projector that was set by agreement with VASP.", "Tm's empty 4f level may really lie below the conduction band, and narrow the gap.", "In our tests on oxides, the gap in r²SCAN with a U missed measured ones by 0.5 eV on average, and was about as often too wide as too narrow."], "caution": "Some of these results are doubtful; see the notes after them.", "structure": {"cell": {"a": 5.558, "b": 7.574, "c": 5.207}, "sites": [["Tm", "4c", 0.0724, 0.25, 0.4781], ["Fe", "4a", 0, 0, 0], ["O", "4c", 0.4532, 0.25, 0.6227], ["O", "8d", 0.1934, 0.5626, 0.6898]], "relaxed_in": "r²SCAN+U (U = 2.5 eV on Fe)", "starting_structure": "a measured one from the Crystallography Open Database"}, "values": {"magnetic_order_without_4f_moments": "antiferromagnetic", "kind_of_order_is_decided_in_this_method": true, "net_moment_without_4f_moments_μB_per_formula_unit": 0.0, "site_moments_without_4f_moments_μB": {"Fe": [3.93, -3.93]}, "list_of_orders": [{"order": "the ground state's order (spins opposed in all of the Fe–Fe pairs at 3.80 Å, all at 3.82 Å and none at 5.22 Å)", "energy_meV_per_magnetic_atom": -197}, {"order": "spins opposed in half of the Fe–Fe pairs at 3.80 Å, all at 3.82 Å and none at 5.22 Å", "energy_meV_per_magnetic_atom": -170}, {"order": "spins opposed in none of the Fe–Fe pairs at 3.80 Å, all at 3.82 Å and none at 5.22 Å", "energy_meV_per_magnetic_atom": -143}, {"order": "spins opposed in all of the Fe–Fe pairs at 3.80 Å, half at 3.82 Å and none at 5.22 Å", "energy_meV_per_magnetic_atom": -134}, {"order": "parallel spins", "energy_meV_per_magnetic_atom": 0}]}, "measured": ["The measured magnetic order of its Fe atoms is antiferromagnetic, in a slightly canted G-type pattern, at 20 K, by neutron diffraction, on a single crystal (Tkachenko et al., arXiv:2502.17291, 2025).", "A real order can be non-collinear, or repeat over a longer distance than any of the few arrangements that are calculated."], "ground_state": {"method": "r²SCAN+U", "program": "our DFT code", "energy_above_hull_meV_per_atom": 0}, "notes_on_the_results": {"notes": ["By their coarse meshes of k-points, the list's energies can be several meV off.", "Spins are opposed in all of the Fe–Fe pairs at 3.79 Å and in all at 3.81 Å. The spins form alternating (110) layers, 2.2 Å apart. The pairs that O bridges at over 140° are Fe–O–Fe at 3.81 Å (142°), all opposed.", "This is the lowest state found from 18 collinear starts. The list's distances and energies, per Fe, are from rougher runs with fewer k-points, on the structure relaxed from parallel spins. With the two compared states relaxed and with the full k-points, this state lies 202 meV per Fe below parallel spins. The list leaves out further states, from −133 up."]}}